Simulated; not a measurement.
{"formula": "KNaThF6", "space_group": "P-3", "property": "Bader charges", "method": {"name": "r²SCAN, with Bader's analysis of the density", "program": "our DFT code", "known_error": "In our tests on over 100 crystals, our DFT code's and VASP's mean charges of an element differed by 0.01 e in the median, and by about 0.3 e at most, in perchlorates, where our DFT code's match a calculation with all the electrons."}, "notes": ["A Bader charge is not an oxidation state: in a salt it's usually smaller, and in an alloy it also counts how the atoms share the space.", "Our own script averages the atoms' charges, and gives any maximum of the density on a bond between two like atoms of a non-metal or metalloid to those atoms.", "The values leave out spin–orbit coupling.", "The remaining notes are on the crystal's structure and ground state.", "The gap of a halide in r²SCAN is typically 25 to 35% too narrow, by our tests.", "With spin–orbit coupling a gap in r²SCAN is usually too narrow, so it needn't be nearer the real one than the gap without."], "values": {"mean_charges_e": {"K": 0.9, "Na": 0.91, "Th": 3.03, "F": -0.81}, "mean_basin_volumes_Å3": {"K": 18.6, "Na": 8.9, "Th": 16.0, "F": 15.0}}, "structure": {"cell": {"a": 6.288, "c": 7.864}, "sites": [["K", "2d", "1/3", "2/3", 0.1096], ["Na", "2c", 0, 0, 0.2657], ["Th", "2d", "1/3", "2/3", 0.6234], ["F", "6g", 0.0774, 0.3875, 0.4011], ["F", "6g", 0.1052, 0.381, 0.8247]], "relaxed_in": "r²SCAN", "starting_structure": "a measured one from the Crystallography Open Database"}, "ground_state": {"method": "r²SCAN", "program": "our DFT code", "energy_above_hull_meV_per_atom": 0, "magnetic_order": "none"}, "run_times": {"this_property": ["Our DFT code, r²SCAN single point with Bader charges (18 atoms, 144 k-points): 20 s on 4 vCPUs (AMD EPYC)."]}}